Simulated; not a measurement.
{"formula": "Pb2(BO3)Br", "space_group": "P321", "property": "phonon spectrum", "method": {"name": "harmonic phonons by finite displacements in r²SCAN", "program": "The DFT code for the forces and phonopy 4.13 for the interpolation, with our own scripts for the force constants and sums", "known_error": "In our tests of r²SCAN on insulators without moments, the highest optical frequency at Γ, without any longitudinal shift, was typically 1.3% from the measured one (91 crystals) and the entropy at 298 K 1.2% (62), with nine in ten within about 6 and 4%, but one soft polar mode was 30% too low."}, "notes": ["The force constants are from frozen waves at 8 distinct wavevectors, on a superlattice that is at least 13 Å across.", "The LO–TO splitting is from Born charges and ε∞ found by perturbation theory with r²SCAN.", "The optical frequencies at Γ are without the shift of the longitudinal modes.", "The sums over the modes are given whether or not the crystal survives to each temperature, and leave out anharmonicity and thermal expansion.", "An instability between the calculated wavevectors could be missed, as could a weak one to a uniform strain.", "The Debye temperature is that of a Debye spectrum with the same mean frequency, and can lie far from the usual one, which rests on the sound waves.", "The dispersion's lines are in the reciprocal axes of the conventional cell, and run from Γ up to the wave that doubles the primitive cell. A point with * is interpolated, which is least sure for the lowest branches, and can make a real mode imaginary. At ζ = 0 the longitudinal modes have their shift for that direction.", "The vibrations are calculated without spin–orbit coupling, which can shift them with such heavy atoms.", "The remaining notes are on the crystal's structure and ground state.", "The gap in r²SCAN is typically 20 to 30% too narrow, by our tests.", "With spin–orbit coupling a gap in r²SCAN is usually too narrow, so it needn't be nearer the real one than the gap without."], "values": {"has_imaginary_modes": false, "highest_frequency_cm-1": 1275, "optical_frequencies_at_gamma_cm-1": [62, 62, 66, 73, 73, 134, 144, 144, 172, 308, 308, 359, 603, 603, 708, 920, 1216, 1216], "highest_longitudinal_frequency_at_gamma_cm-1": 1272, "frequencies_at_zone_boundary_cm-1": {"A": [24, 24, 42, 58, 58, 73, 73, 95, 136, 142, 142, 175, 308, 308, 408, 602, 602, 735, 919, 1216, 1216], "M": [43, 45, 54, 57, 61, 63, 77, 93, 116, 119, 188, 194, 308, 334, 337, 594, 610, 706, 926, 1232, 1268], "L": [45, 49, 51, 55, 64, 72, 76, 94, 112, 115, 189, 194, 311, 328, 336, 594, 607, 715, 924, 1231, 1275]}, "dispersion_cm-1": {"(ζ, 0, 0)": {"ζ = 0": [0, 0, 0, 62, 66, 67, 73, 81, 134, 144, 162, 172, 308, 357, 359, 603, 607, 708, 920, 1216, 1272], "ζ = 1/8*": [12, 17, 30, 62, 66, 72, 72, 80, 129, 138, 166, 176, 308, 354, 358, 602, 607, 708, 921, 1218, 1271], "ζ = 1/4*": [25, 31, 50, 61, 66, 72, 76, 84, 119, 129, 175, 184, 311, 343, 352, 599, 606, 707, 923, 1224, 1270], "ζ = 3/8*": [37, 41, 56, 57, 64, 68, 75, 92, 114, 122, 184, 191, 311, 334, 343, 596, 608, 706, 925, 1229, 1269], "ζ = 1/2": [43, 45, 54, 57, 61, 63, 77, 93, 116, 119, 188, 194, 308, 334, 337, 594, 610, 706, 926, 1232, 1268]}, "(ζ, ζ, 0)": {"ζ = 0": [0, 0, 0, 62, 66, 67, 73, 81, 134, 144, 162, 172, 308, 357, 359, 603, 607, 708, 920, 1216, 1272], "ζ = 1/6": [28, 35, 53, 60, 65, 74, 74, 87, 118, 125, 179, 187, 309, 341, 348, 601, 604, 707, 923, 1226, 1270], "ζ = 1/4*": [41, 46, 54, 55, 62, 65, 79, 91, 115, 116, 192, 195, 309, 328, 336, 597, 605, 706, 926, 1239, 1265], "ζ = 1/3": [43, 51, 51, 53, 61, 61, 87, 87, 111, 117, 198, 198, 312, 325, 325, 600, 600, 706, 926, 1254, 1254], "ζ = 1/2": [43, 45, 54, 57, 61, 63, 77, 93, 116, 119, 188, 194, 308, 334, 337, 594, 610, 706, 926, 1232, 1268]}, "(0, 0, ζ)": {"ζ = 0": [0, 0, 0, 62, 62, 73, 73, 106, 134, 144, 144, 175, 308, 308, 406, 603, 603, 734, 920, 1216, 1216], "ζ = 1/8*": [8, 9, 15, 61, 62, 72, 73, 104, 134, 143, 144, 175, 308, 308, 407, 603, 603, 734, 920, 1216, 1216], "ζ = 1/4*": [16, 17, 28, 60, 60, 71, 74, 101, 135, 143, 143, 175, 308, 308, 407, 602, 602, 735, 920, 1216, 1216], "ζ = 3/8*": [22, 23, 38, 58, 59, 72, 73, 97, 136, 142, 143, 175, 308, 308, 408, 602, 602, 735, 920, 1216, 1216], "ζ = 1/2": [24, 24, 42, 58, 58, 73, 73, 95, 136, 142, 142, 175, 308, 308, 408, 602, 602, 735, 919, 1216, 1216]}}, "density_of_states": {"bin_width_cm-1": 100, "percent_of_modes": [38, 19, 0, 14, 0, 4, 6, 5, 0, 5, 0, 0, 10]}, "mean_frequency_cm-1": 353, "mean_frequency_by_element_cm-1": {"Pb": 82, "B": 876, "O": 456, "Br": 64}, "debye_temperature_of_the_mean_frequency_K": 677, "widest_gap_cm-1": 290, "branch_groups": [{"branches": 12, "range_cm-1": [0, 198], "kinetic_energy_percent": {"Pb": 49, "Br": 25, "O": 24}}, {"branches": 3, "range_cm-1": [308, 408], "kinetic_energy_percent": {"O": 82, "B": 13}}, {"branches": 2, "range_cm-1": [594, 610], "kinetic_energy_percent": {"O": 93}}, {"branches": 1, "range_cm-1": [706, 735], "kinetic_energy_percent": {"B": 73, "O": 27}}, {"branches": 1, "range_cm-1": [919, 926], "kinetic_energy_percent": {"O": 100}}, {"branches": 2, "range_cm-1": [1216, 1275], "kinetic_energy_percent": {"B": 75, "O": 25}}], "zero_point_energy_meV_per_atom": 65.7, "vibrational_free_energy_meV_per_atom": {"50 K": 64, "100 K": 59, "200 K": 39, "298 K": 11, "600 K": -112, "1000 K": -329}, "vibrational_entropy_J_per_K_mol_atoms": {"50 K": 6.4, "100 K": 13.9, "200 K": 24.1, "298 K": 31.3, "600 K": 45.9, "1000 K": 57.8}, "isochoric_heat_capacity_J_per_K_mol_atoms": {"50 K": 8.7, "100 K": 12.9, "200 K": 16.8, "298 K": 19.1, "600 K": 22.5, "1000 K": 23.9}, "isochoric_specific_heat_at_298_K_J_per_g_K": 0.241, "mean_on_site_force_constant_N_per_m": {"Pb": 123, "B": 592, "O": 292, "Br": 23}, "rms_displacement_along_one_axis_at_298_K_Å": {"Pb": 0.117, "B": 0.113, "O": 0.134, "Br": 0.175}, "rms_displacement_along_one_axis_at_0_K_Å": {"Pb": 0.037, "B": 0.057, "O": 0.065, "Br": 0.06}, "rms_displacement_by_axis_at_298_K_Å": {"Pb": {"c": 0.123, "perpendicular to c": 0.114}, "B": {"c": 0.136, "perpendicular to c": 0.099}, "O": {"c": 0.163, "perpendicular to c": 0.117}, "Br": {"c": 0.15, "perpendicular to c": 0.186}}}, "structure": {"cell": {"a": 4.99, "c": 6.79}, "sites": [["Pb", "2d", "1/3", "2/3", 0.21], ["B", "1a", 0, 0, 0], ["O", "3e", 0.7238, 0, 0], ["Br", "1b", 0, 0, 0.5]], "relaxed_in": "r²SCAN", "starting_structure": "a calculated one from the Open Quantum Materials Database"}, "ground_state": {"method": "r²SCAN", "program": "dft", "energy_above_hull_meV_per_atom": 0, "magnetic_order": "none"}, "notes_on_the_results": {"notes": ["The zone's boundary is listed only where a wave doubles the cell. The softest mode there has 86% of its kinetic energy on Pb and 11% on O, and moves the atoms mostly perpendicular to c."]}, "run_times": {"this_property": ["r²SCAN single point, 38 runs: from 14 s (7 atoms, 144 k-points) to 40 s (14 atoms, 72 k-points) on 4 vCPUs (AMD EPYC), summing to 17 min.", "r²SCAN single point, 37 runs: from 12 s (21 atoms, 48 k-points) to 32 s (42 atoms, 24 k-points) on 16 vCPUs, summing to 14 min.", "r²SCAN DFPT permittivity and Born charges with their ground state (7 atoms, 100 k-points, further k-points of its own for the field's response): 19 s on 4 vCPUs (AMD EPYC).", "phonopy, phonon spectrum and thermal properties from given force constants (7 atoms): 3 s on 4 vCPUs (AMD EPYC).", "phonopy, phonon density of states from given force constants (7 atoms): 3 s on 4 vCPUs (AMD EPYC).", "phonopy, phonon dispersion from given force constants (7 atoms): 2 s on 4 vCPUs (AMD EPYC).", "Together these used 5.0 vCPU-hours."]}}